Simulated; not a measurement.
{"material": "amorphous SiO₂/largely crystalline HfO₂ with an oxide layer of 50% Gd and 50% Y", "family": "dipole layers between amorphous silica and largely crystalline hafnia", "design": {"dopant": "Y", "codopant": "Gd", "share": 50}, "added_cations_1e14_per_cm2": {"Gd": 3.63, "Y": 3.63}, "method": "Learned potentials made this structure. NEP89 quenched the two films, and PET-MAD relaxed them, and then, with every mass set to 25 u, melted the middle of the stack at 5000 K, held it at 3200 K for 4.5 ps, cooled it to 1400 K in 9 ps and then to 100 K, and relaxed it. r²SCAN in VASP at 420 eV (PAW, Γ point, dipole correction) then relaxed it for up to 12 steps, towards 0.12 eV/Å. Atoms tagged 0 stayed where the potentials put them, and those tagged 2 moved as one body. A threshold shift is the vacuum step of a blank, which is the same stack with a layer of HfO₂, less this stack's. The learned potential is poor for open 4f shells, so it melted Y in place of Gd, and only the DFT relaxation tells the two apart. There Gd is trivalent, with its 4f electrons held in the core, so their levels are left out of the gap. Our DFT code has no PAW file of Eu, Gd or Yb with 4f in the core, so VASP calculated these cells. The undoped ones are our DFT code's.", "check_against_measurements": "This method missed its check: for six elements, differences between mean shifts were 0.32 V off, where 0.25 was allowed and predicting no change gives 0.44. That supports a large change's direction, and not its size. The other quantities are unchecked. Measured with Gd alone, in other stacks: about −0.35 V from a cap of unknown dose, though +0.11 V without the gate's silicon overlayer (Caraveo-Frescas et al., Applied Physics Letters, 2012). Measured with Y alone, in other stacks: −0.14 V for 0.1 nm of its oxide, and −0.22 V for 0.7 nm (Zheng et al., IEEE Transactions on Electron Devices, 2022).", "limits": "There is no silicon channel, gate metal or fixed charge, and the layer was put at the interface by hand. The potentials have no explicit long-range electrostatics. PET-MAD's energies favour large dipoles more than r²SCAN's do, so it probably exaggerates differences between layers. The slab's free faces can set its gap. The melt's height is fixed by an assumed volume for each oxide, which the added thickness mostly repeats.", "note": "This is one small glass. Its step scatters from glass to glass by 0.6 to 1.2 V, depending on the layer, so only the mean of many is a prediction. A state's shares are of its weight inside VASP's PAW spheres, and another division would give other shares.", "zero_of_the_shifts": "The blank only adds HfO₂ to HfO₂, which should shift nothing, yet its vacuum step lies 0.26 ± 0.05 V from that of the stack with no layer, for an unknown cause. So the zero of these shifts is unsure by about that much, and those from the blank were mostly more negative than the measured ones.", "threshold_shift_of_all_cells_V": {"mean": -0.5, "standard_error": 0.072, "cells": 128, "mean_from_the_stack_with_no_layer": -0.236}, "r2SCAN": {"vacuum_step_hafnia_less_silica_eV": -2.496, "slab_gap_eV": 3.324, "highest_filled_state_shares": {"O": 0.95, "Si": 0.01, "Hf": 0.0, "Gd": 0.01, "Y": 0.03}, "lowest_empty_state_shares": {"O": 0.15, "Si": 0.0, "Hf": 0.85, "Gd": 0.0, "Y": 0.0}, "threshold_shift_V": 0.925, "largest_force_left_eV_per_angstrom": 0.122, "dopants": {"Gd": {"effective_coordination_number": 4.96, "oxygen_bond_angstrom": 2.264, "share_of_its_oxygens_on_Si": 0.39, "share_of_its_oxygens_on_Hf": 0.67}, "Y": {"effective_coordination_number": 5.28, "oxygen_bond_angstrom": 2.225, "share_of_its_oxygens_on_Si": 0.24, "share_of_its_oxygens_on_Hf": 0.81}}, "Si_O_Si_bridges": 41, "oxygens_on_one_Si": 14, "O_O_bonds": 0}, "structure_from_the_learned_potentials": {"cell_angstrom": [10.5, 10.5, 29.0], "elements": "O Si Si O O Si Si O O Si O O O O O O Si Si O O O O O Si O O O O O Si O O Si Si Si O O O O O Si O Si O O Si O Si O O O O O O Si Si Si O Si O Si O O O O O Si Si Si O O O O O O O Hf O O Hf Hf O Hf O Hf O O Hf O O O Hf O O Hf O Hf O O Hf O O O O Hf O O O Hf Hf O O O Hf O Hf O Hf O O O Hf O Hf O Hf O O O Hf O O Hf O O Hf O Hf O O O Hf O O O Gd Y Y O Y Gd O Y O O O O Gd O O O O O Gd", "tags": "01110110100100100000110011110000010110001101001101000110001101001101100012212112121121211212222111121122221221122221211121122112121112212211212211111111111111111111", "positions_angstrom": [[3.617, 1.126, 7.196], [0.556, 1.563, 14.984], [8.242, 1.179, 11.778], [8.633, 1.168, 10.218], [2.63, 7.328, 5.37], [7.008, 5.577, 11.324], [2.446, 0.363, 13.172], [6.095, 4.151, 5.607], [2.086, 6.982, 12.488], [1.507, 3.139, 5.992], [9.418, 0.23, 5.824], [2.184, 8.867, 9.672], [2.141, 4.634, 5.754], [0.182, 6.115, 5.816], [5.958, 2.956, 9.998], [10.441, 2.784, 5.66], [6.279, 2.517, 5.797], [1.749, 6.162, 6.146], [7.219, 9.412, 6.675], [8.988, 1.961, 7.746], [9.834, 2.594, 15.208], [8.943, 2.213, 12.752], [2.459, 2.173, 5.096], [8.832, 9.543, 6.776], [6.788, 4.14, 12.125], [5.055, 8.396, 10.988], [8.428, 5.385, 10.582], [10.288, 7.85, 13.447], [9.32, 8.074, 6.38], [2.61, 7.685, 8.465], [4.846, 8.746, 6.137], [6.202, 2.205, 7.396], [6.778, 5.261, 6.597], [2.828, 7.734, 13.725], [9.443, 6.507, 6.752], [0.566, 0.649, 9.565], [6.618, 1.416, 11.852], [1.699, 2.822, 7.587], [9.465, 6.393, 8.383], [7.808, 2.2, 5.345], [0.453, 6.7, 12.452], [5.842, 5.998, 10.285], [3.26, 8.761, 5.913], [8.242, 7.955, 10.273], [5.09, 1.649, 5.08], [9.194, 1.832, 6.122], [2.955, 1.289, 9.513], [2.028, 0.008, 10.009], [9.324, 9.931, 8.275], [0.073, 6.859, 10.852], [3.969, 6.852, 8.779], [2.619, 8.9, 7.391], [6.53, 4.688, 8.097], [2.181, 9.347, 13.786], [5.879, 2.834, 11.592], [3.077, 2.262, 8.224], [6.088, 8.315, 7.043], [6.265, 6.781, 6.552], [9.209, 6.712, 9.976], [10.186, 7.385, 16.507], [3.602, 1.123, 5.566], [1.29, 1.448, 13.529], [8.343, 5.433, 6.253], [1.749, 6.509, 7.753], [8.309, 10.268, 12.59], [4.671, 4.52, 14.933], [5.746, 3.326, 8.474], [9.565, 0.874, 8.939], [5.179, 7.408, 9.754], [5.972, 8.356, 8.675], [3.092, 10.142, 5.063], [4.138, 3.494, 8.324], [10.491, 0.493, 18.858], [0.229, 7.876, 21.914], [0.278, 9.627, 23.868], [1.678, 1.828, 16.115], [1.644, 9.626, 22.394], [2.568, 7.84, 18.386], [1.804, 9.634, 16.587], [6.893, 2.619, 22.412], [6.328, 9.573, 18.063], [5.481, 0.874, 21.924], [3.741, 1.098, 20.079], [10.334, 0.086, 15.127], [9.484, 4.37, 23.504], [7.003, 6.632, 12.557], [8.336, 9.623, 23.934], [8.394, 4.334, 19.827], [7.665, 0.77, 17.986], [8.004, 4.369, 22.125], [7.15, 4.351, 18.287], [6.893, 6.12, 22.412], [3.079, 9.624, 23.928], [8.338, 6.123, 23.934], [1.644, 2.625, 22.391], [7.335, 2.515, 20.291], [8.826, 7.74, 19.956], [10.487, 5.264, 12.995], [7.916, 9.625, 20.234], [6.896, 9.621, 22.407], [4.393, 5.834, 19.605], [5.058, 9.895, 16.636], [5.523, 2.619, 23.884], [5.477, 4.368, 21.926], [1.642, 6.126, 22.393], [2.759, 7.876, 22.11], [1.942, 4.419, 18.265], [8.007, 7.871, 22.12], [9.483, 7.872, 23.504], [3.054, 4.375, 19.89], [2.059, 2.538, 20.308], [5.478, 7.864, 21.925], [8.337, 2.619, 23.937], [9.485, 0.872, 23.502], [5.523, 6.117, 23.884], [3.419, 0.442, 16.289], [0.227, 4.374, 21.912], [1.45, 9.611, 18.553], [5.363, 0.483, 19.154], [9.635, 5.858, 19.309], [0.28, 2.625, 23.869], [4.912, 2.687, 14.521], [4.46, 2.933, 19.507], [4.226, 4.373, 23.506], [5.522, 9.621, 23.875], [0.557, 8.594, 15.137], [7.831, 7.913, 18.187], [2.761, 0.873, 22.108], [7.344, 6.195, 20.346], [4.226, 7.872, 23.506], [9.624, 2.894, 19.195], [2.626, 9.655, 20.314], [8.703, 0.991, 19.69], [2.757, 4.378, 22.11], [0.279, 6.123, 23.87], [3.582, 7.673, 20.043], [0.232, 0.879, 21.912], [4.227, 0.872, 23.504], [3.684, 0.834, 14.195], [5.273, 8.286, 19.164], [8.01, 0.871, 22.117], [8.171, 7.384, 16.116], [3.08, 2.624, 23.92], [3.08, 6.126, 23.925], [4.509, 2.12, 16.504], [5.731, 6.225, 14.454], [1.016, 2.412, 18.188], [7.013, 8.676, 11.798], [7.917, 9.119, 15.342], [6.104, 6.296, 18.423], [8.934, 4.138, 13.813], [2.079, 7.272, 15.094], [0.914, 6.404, 18.172], [7.972, 5.775, 14.979], [1.995, 6.169, 20.351], [2.749, 0.829, 18.325], [4.402, 7.747, 13.742], [8.244, 0.704, 14.664], [4.573, 2.856, 12.484], [2.418, 0.126, 11.596], [0.044, 8.312, 19.16], [6.802, 2.346, 14.837], [6.155, 7.076, 16.443], [6.061, 2.426, 18.067]]}, "structure_after_r2SCAN": {"cell_angstrom": [10.5, 10.5, 29.0], "elements": "O Si Si O O Si Si O O Si O O O O O O Si Si O O O O O Si O O O O O Si O O Si Si Si O O O O O Si O Si O O Si O Si O O O O O O Si Si Si O Si O Si O O O O O Si Si Si O O O O O O O Hf O O Hf Hf O Hf O Hf O O Hf O O O Hf O O Hf O Hf O O Hf O O O O Hf O O O Hf Hf O O O Hf O Hf O Hf O O O Hf O Hf O Hf O O O Hf O O Hf O O Hf O Hf O O O Hf O O O Gd Y Y O Y Gd O Y O O O O Gd O O O O O Gd", "tags": "01110110100100100000110011110000010110001101001101000110001101001101100012212112121121211212222111121122221221122221211121122112121112212211212211111111111111111111", "positions_angstrom": [[3.617, 1.126, 7.196], [0.621, 1.218, 14.947], [8.195, 1.034, 11.764], [8.638, 1.147, 10.23], [2.63, 7.328, 5.37], [7.073, 5.476, 11.322], [2.536, 0.173, 13.108], [6.095, 4.151, 5.607], [2.265, 6.83, 12.252], [1.507, 3.139, 5.992], [9.418, 0.23, 5.824], [2.159, 8.84, 9.655], [2.141, 4.634, 5.754], [0.182, 6.115, 5.816], [5.895, 2.942, 10.024], [10.441, 2.784, 5.66], [6.279, 2.517, 5.797], [1.749, 6.162, 6.146], [7.219, 9.412, 6.675], [8.988, 1.961, 7.746], [9.939, 2.281, 15.197], [8.903, 1.998, 12.81], [2.459, 2.173, 5.096], [8.832, 9.543, 6.776], [6.839, 4.035, 12.116], [5.018, 8.363, 10.977], [8.483, 5.269, 10.567], [10.446, 7.568, 13.309], [9.32, 8.074, 6.38], [2.61, 7.685, 8.465], [4.846, 8.746, 6.137], [6.202, 2.205, 7.396], [6.778, 5.261, 6.597], [2.985, 7.544, 13.522], [9.443, 6.507, 6.752], [0.564, 0.632, 9.572], [6.585, 1.322, 11.846], [1.699, 2.822, 7.587], [9.465, 6.393, 8.383], [7.808, 2.2, 5.345], [0.642, 6.489, 12.273], [5.896, 6.001, 10.332], [3.26, 8.761, 5.913], [8.249, 7.828, 10.388], [5.09, 1.649, 5.08], [9.194, 1.832, 6.122], [2.95, 1.282, 9.509], [2.031, -0.015, 9.969], [9.324, 9.931, 8.275], [0.168, 6.711, 10.726], [3.969, 6.852, 8.779], [2.619, 8.9, 7.391], [6.53, 4.688, 8.097], [2.311, 9.133, 13.706], [5.876, 2.762, 11.62], [3.077, 2.262, 8.224], [6.088, 8.315, 7.043], [6.265, 6.781, 6.552], [9.234, 6.63, 9.969], [10.396, 6.895, 16.356], [3.602, 1.123, 5.566], [1.363, 1.232, 13.5], [8.343, 5.433, 6.253], [1.749, 6.509, 7.753], [8.25, 10.098, 12.535], [4.965, 4.193, 15.299], [5.746, 3.326, 8.474], [9.565, 0.873, 8.935], [5.192, 7.384, 9.738], [5.972, 8.356, 8.675], [3.092, 10.142, 5.063], [4.138, 3.494, 8.324], [10.591, -0.256, 18.789], [0.414, 7.118, 21.774], [0.463, 8.869, 23.729], [1.73, 1.316, 16.107], [1.829, 8.867, 22.254], [2.672, 7.136, 18.227], [1.882, 9.105, 16.506], [7.078, 1.86, 22.272], [6.366, 8.806, 17.787], [5.666, 0.115, 21.784], [3.938, 0.373, 19.937], [10.443, -0.282, 15.011], [9.669, 3.611, 23.364], [7.125, 6.45, 12.627], [8.521, 8.865, 23.794], [8.457, 3.582, 19.676], [7.789, -0.05, 17.82], [8.189, 3.61, 21.986], [7.244, 3.625, 18.137], [7.077, 5.361, 22.272], [3.264, 8.865, 23.788], [8.523, 5.364, 23.794], [1.828, 1.866, 22.251], [7.463, 1.763, 20.175], [8.97, 6.992, 19.856], [10.75, 5.021, 12.808], [8.072, 8.869, 20.162], [7.081, 8.862, 22.268], [4.538, 5.113, 19.385], [5.158, 9.55, 16.45], [5.707, 1.86, 23.744], [5.662, 3.61, 21.786], [1.827, 5.367, 22.254], [2.944, 7.117, 21.97], [2.062, 3.707, 18.184], [8.192, 7.112, 21.98], [9.668, 7.113, 23.364], [3.235, 3.642, 19.752], [2.22, 1.827, 20.205], [5.663, 7.106, 21.785], [8.522, 1.86, 23.797], [9.67, 0.114, 23.363], [5.708, 5.359, 23.745], [3.434, -0.049, 16.167], [0.412, 3.616, 21.772], [1.567, 8.902, 18.464], [5.488, -0.289, 18.993], [9.737, 5.107, 19.191], [0.465, 1.866, 23.73], [4.961, 2.384, 14.664], [4.611, 2.182, 19.377], [4.411, 3.614, 23.366], [5.707, 8.863, 23.735], [0.684, 8.214, 15.026], [8.02, 7.211, 18.096], [2.946, 0.115, 21.968], [7.442, 5.449, 20.196], [4.411, 7.113, 23.366], [9.675, 2.141, 19.043], [2.746, 8.893, 20.194], [8.769, 0.223, 19.531], [2.942, 3.619, 21.97], [0.464, 5.364, 23.73], [3.709, 6.936, 19.866], [0.417, 0.12, 21.772], [4.412, 0.113, 23.364], [3.774, 0.597, 14.126], [5.377, 7.554, 18.981], [8.194, 0.113, 21.977], [8.396, 6.959, 16.066], [3.265, 1.866, 23.781], [3.265, 5.368, 23.785], [4.333, 1.704, 16.495], [5.797, 5.954, 14.466], [1.114, 1.71, 18.202], [6.93, 8.488, 11.894], [8.156, 8.654, 15.226], [6.245, 5.581, 18.197], [9.199, 3.94, 13.725], [2.24, 6.968, 14.844], [1.023, 5.681, 18.067], [8.032, 5.339, 15.04], [2.173, 5.433, 20.223], [2.872, 0.114, 18.242], [4.565, 7.54, 13.605], [8.317, 0.329, 14.688], [4.663, 2.802, 12.656], [2.491, 0.021, 11.54], [0.179, 7.568, 19.068], [6.716, 1.759, 15.27], [6.279, 6.944, 16.42], [6.184, 1.668, 17.742]]}, "run_times": ["melt and quench of 2 cells with the learned potential PET-MAD, 64 runs (164 atoms): 1,919 to 4,267 s each on 4 vCPUs (AMD EPYC, Intel Xeon).", "r²SCAN relaxation in VASP, 128 runs (164 atoms): 941 to 3,904 s each on 16 vCPUs (AMD EPYC, Intel Xeon).", "HSE06 single point in VASP, 4 runs (164 atoms): 1,253 to 2,311 s each on 16 vCPUs (AMD EPYC, Intel Xeon)."]}